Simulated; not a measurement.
{"formula": "CsMgScI6", "space_group": "P312", "property": "relaxed structure and formation energy", "method": {"name": "r²SCAN+rVV10", "program": "our DFT code"}, "notes": ["A learned potential took the relaxation's first steps, and DFT finished it. No distortion of lower symmetry was looked for, except any that an order of spins or orbitals brings, so the crystal may be unstable against one.", "The values with spin–orbit coupling rest on a further run, with no atom moved. All the others leave it out. In our tests on six compounds, our DFT code and VASP differed by 0.01 eV per atom on average in the coupling's effect on the formation energy.", "The hull is built from a list of measured and predicted phases of these elements, in the same method. Most of those were relaxed by a learned potential and then loosely by DFT, which in a few left the potential's cell as it was.", "In our tests the cohesive energies of 22 transition metals missed by 0.4 eV per atom on average, and a compound carries its elements' errors in proportion.", "The formation energy is relative to bcc Cs, hcp Mg, hcp Sc (ferromagnetic in r²SCAN+rVV10, unlike the real metal; the moments lower that metal by about 40 meV per Sc atom) and solid I₂.", "Our list of phases has no other structure of this formula, so none was compared.", "The gap of a halide in r²SCAN+rVV10 is typically 25 to 35% too narrow, by our tests.", "With spin–orbit coupling a gap in r²SCAN+rVV10 is usually too narrow, so it needn't be nearer the real one than the gap without."], "values": {"formation_energy_eV_per_atom": -1.41, "energy_above_hull_meV_per_atom": 59, "cohesive_energy_eV_per_atom": 3.13, "band_gap_eV": 2.73, "gap_is_direct": true, "least_direct_gap_eV": 2.73, "density_g_per_cm3": 3.88, "volume_Å3_per_atom": 45.84, "magnetic_order": "none", "formation_energy_with_spin_orbit_eV_per_atom": -1.392, "band_gap_with_spin_orbit_eV": 2.4, "least_direct_gap_with_spin_orbit_eV": 2.4, "dimensions_of_bonding": 3, "is_polar": false, "nearest_neighbours_Å": {"Sc–I": 2.89, "Mg–I": 2.91, "Cs–I": 3.78}, "neighbours": {"Cs": "6 I at 3.78 Å [CsI₆ octahedron, angles 76 to 104°]", "Mg": "6 I at 2.91 Å [MgI₆ octahedron, angles 84 to 95°]", "Sc": "6 I at 2.89 Å [ScI₆ octahedron, angles 85 to 95°]", "I": "1 Sc at 2.89 Å, 1 Mg at 2.91 Å and 1 Cs at 3.78 Å"}, "lowest_mixture_of_other_formulas": [{"formula": "Cs3Sc2I9", "space_group": "P6_3/mmc", "share_of_atoms": 0.518, "formation_energy_eV_per_atom": -1.636, "structure_is_from": "the Materials Project"}, {"formula": "MgI2", "space_group": "P-3m1", "share_of_atoms": 0.333, "formation_energy_eV_per_atom": -1.223, "structure_is_from": "the Materials Project"}, {"formula": "ScI3", "space_group": "R-3", "share_of_atoms": 0.148, "formation_energy_eV_per_atom": -1.437, "structure_is_by_analogy": true}], "energy_above_that_mixture_meV_per_atom": 59}, "structure": {"cell": {"a": 7.42, "c": 8.654}, "sites": [["Cs", "1a", 0, 0, 0], ["Mg", "1d", "1/3", "2/3", 0.5], ["Sc", "1f", "2/3", "1/3", 0.5], ["I", "6l", 0.3633, 0.0025, 0.3075]], "relaxed_in": "r²SCAN+rVV10", "before_relaxation": {"source": "a calculated one from the Alexandria database", "space_group": "P312", "cell": {"a": 7.569, "c": 8.803}, "sites": [["Cs", "1a", 0, 0, 0], ["Mg", "1d", "1/3", "2/3", 0.5], ["Sc", "1f", "2/3", "1/3", 0.5], ["I", "6l", 0.3714, 0.0036, 0.3091]]}}, "notes_on_the_results": {"notes": ["Through its 6 I, Mg shares edges with 3 Sc. Through its 6 I, Sc shares edges with 3 Mg. That count leaves out Cs.", "No moments survive from a start with parallel spins.", "The band gap is direct, at Γ."], "on_the_method": {"known_error": "On compounds with a large volume per atom in our tests, it missed measured formation enthalpies by 0.06 eV per atom and volumes by 1.7% on average. Its competing phases and elements may have used any of our builds. Put on one zero, their energies agreed within 0.13 meV per atom in nine of ten, but about one magnetic run in fifty ended in another state."}}, "run_times": {"relaxation_and_ground_state": ["The learned potential PET-MAD, first guess at the structure, which DFT may not use (9 atoms): 19 s on 4 vCPUs (Intel Xeon).", "Our DFT code, r²SCAN+rVV10 single point, 2 runs (9 atoms, 3×3×3 k-mesh): 13 s and 28 s (spin-polarised) on 4 vCPUs (Intel Xeon).", "Our DFT code, r²SCAN+rVV10 relaxation (9 atoms, 3×3×3 k-mesh, 6 steps): 37 s on 4 vCPUs (Intel Xeon).", "Our DFT code, r²SCAN+rVV10 relaxation (9 atoms, 5×5×5 k-mesh, 2 steps): 10 s on 16 vCPUs (Intel Xeon).", "Our DFT code, r²SCAN+rVV10 single point with band energies, 2 runs (9 atoms, 3×3×3 k-mesh): 17 s (bands at 7 k-points) and 34 s (bands at 38 k-points) on 4 vCPUs (Intel Xeon).", "Our DFT code, r²SCAN+rVV10+SOC single point with band energies, 2 runs (9 atoms, 3×3×3 k-mesh): 16 s (bands at 5 k-points) and 22 s (with a search for the band edges over many further k-points) on 16 vCPUs (Intel Xeon).", "Together these used 23 vCPU-minutes."]}}